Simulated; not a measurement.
{"property": "core-level binding energies and their shifts (XPS)", "surface": "Si₀.₅Ge₀.₅(100)-(2×1), with one Cl on each dimer atom", "species": "O2 (oxygen), after a reaction on the surface. It is split into 2 × O (bonded to the surface's Si). Within the adsorbate 1 O–O bond opened. Within the slab 2 Si–Si bonds opened.", "structure_from": "r²SCAN+rVV10 in our DFT code relaxed it, after a search with a learned potential. That search was for the whole adsorbate and met this product on the way, so other products may lie lower, and the barrier to it wasn't calculated. In that functional it lies at -7.48 eV from the clean slab and the free adsorbate.", "series": ["Core levels of the products of the adsorption of light diatomic gases on Si₀.₅Ge₀.₅(100)-(2×1), with one Cl on each dimer atom, changing the molecule", "Core levels of the products of the adsorption of oxidants on Si₀.₅Ge₀.₅(100)-(2×1), with one Cl on each dimer atom, changing the oxidant", "Core levels of the products of the adsorption of O2 on Si₀.₅Ge₀.₅(100), changing how the surface is ended"], "slab": "The slab was cut from the bulk crystal, with 7 atomic layers and an H-capped back. The lowest 2 layers and their H are held. Here its cell has 28 Si, 28 Ge, 16 H, 8 Cl and 2 O in all, on 1.22 nm², which makes 0.82 of the added species per nm². The alloy is one random arrangement, with each layer half Ge and every dimer Si–Ge, whereas Ge gathers at a real face.", "definition": "A binding energy is the energy that takes one electron out of that atom's core shell, with the other electrons relaxed and the nuclei held, as in the main line of an X-ray photoelectron spectrum (XPS). It counts from the clean face's vacuum level, with the substrate's own lines held where they are on the clean face, as spectra are aligned in practice. A measured spectrum counts from the sample's Fermi level, and so lies several eV lower, so it's the distances between the lines here, the substrate's included, that compare with one. A shift is this line less the other, so that a positive one is a higher binding energy. Its initial-state part is the change in the depth of the shell's Kohn–Sham level without a hole, and its final-state part is the rest, which is negative where the hole is better screened. Satellites, multiplets and vibrations are left out.", "method": "Plane-wave PAW DFT in VASP 6.6.1, in r²SCAN, HSE06 and PBEsol, all on that one structure, with a cutoff of 450 eV, real-space projectors, Gaussian smearing of 0.05 eV, a shifted 2×2 mesh, and the Coulomb kernel cut off across the vacuum. The PAW files are Si_GW, Ge_d, H, Cl_GW and O. Each energy is the difference of two self-consistent total energies, with and without the hole (ΔSCF). The hole is spherical and has no spin, and the rest of the core is frozen. The runs have no spin. The electron leaves the slab. Our own classical correction turns the thin slab, with a hole in every cell, into a thick solid with one hole. It treats the hole as a charge in a layered dielectric (after Komsa and Pasquarello, Phys. Rev. Lett. 110, 095505, 2013), whose permittivity is the slab's own answer to a field in r²SCAN. With a hole the bands' fillings are held, with few or no empty bands, so VASP's warnings of too few bands and of their order are expected. The energy is minimised until a step gains under 3 meV, or for at most 16 steps (twice, if those still gain over 30), in PBEsol from the ground state's orbitals, and then in each other functional from the last one's. That aims at the state which grows out of the ground state, though where the hole pulls an empty level down, electrons can drift into it. Ge's 3d shell is in the valence, so a hole in its 3p shell stands in for one in 3d. HSE06 took one point of that mesh, plus r²SCAN's change from there to the whole mesh. Charges are Bader's, from critic2, and count the hole's own. They're only a rough guide to a shift, since a hole makes its atom's basin swell, and the border between two atoms of one element moves easily. So a species' gain of Bader electrons overstates what the hole draws from the slab, most of all where its atom is bonded to the surface. A bond here is a distance within about 0.4 Å of the sum of two covalent radii.", "scale": "The calculation gives only differences, so each functional is made to match one measured line of each element, which no shift depends on: O 1s at 539.9 eV in H2O gas (as given by Ozaki et al., 2016); Si 2p3/2 at 107.1 eV in SiH4 gas (our estimate from the 107.3 eV that Ozaki et al., 2016 give for Si 2p, which we take for the doublet's centre); Ge 3d5/2 at 36.85 eV in GeH4 gas (our estimate from the unresolved doublet's 36.9 eV in Perry and Jolly, 1973, on a later calibration).", "known_errors": "Our lab check was on bare and ended faces of Si, Ge, diamond and SiC, small organic molecules on Si and Ge, and bare III–V faces. r²SCAN missed 31 measured shifts between two lines of one element in one sample by 0.12 eV on average, or 25% of their mean size (HSE06 by 0.12 eV and PBEsol by 0.14 eV), and by 0.6 at most, and had the right sign in 24 of the 25 of 0.2 eV or more. It missed 6 distances between lines of unlike elements by 0.17 eV on average, or 0.06% (HSE06 by 0.16 eV and PBEsol by 0.24 eV), and by 0.3 at most. In a change of those from one species or surface to another it missed by 0.23 eV, or 25% of the changes' mean size. That met our own marks. On the molecules by which we chose the PAW files, r²SCAN's shifts differed on average from those of all-electron PySCF, whose whole core relaxes, by 0.03 eV for O (2%; 8 molecules; 0.05 eV in the final-state part alone), 0.18 eV for Si (7%; 6 molecules; 0.11 eV in the final-state part alone) and 0.04 eV for Ge (1%; 5 molecules; 0.10 eV in the final-state part alone). In tests on a few insulators and semiconductors, a line moved by 0.03 eV on average and 0.16 at most with the holes twice as far apart, at the same coverage (21 holes, in PBEsol); by 0.03 eV on average and 0.10 at most with a thicker slab (9 holes, in PBEsol); by 0.01 eV on average and 0.08 at most with a finer k-mesh (15 holes, in PBEsol); by 0.03 eV on average and 0.13 at most with a cutoff of 600 eV and exact projectors (9 holes, in r²SCAN). Between our thin slabs of one compound, the distance of the substrate's own lines from each other varies by up to about 0.4 eV (0.7 in SrTiO₃). No shift of a surface species from a free molecule was checked against measurements, and such a one also has the error of the face's vacuum level. The lines are for this coverage, and include the field of the species in the other cells. In three PBEsol tests outside metals, a quarter of the coverage moved a line by 0.14 to 0.37 eV, or 14 to 27% of the species' change to the vacuum level. A line also depends on its structure: bonds 0.02 Å shorter moved one molecule's Hf 4f by 0.22 eV.", "substrate": {"about": "Its own lines are of a hole on one atom near the clean slab's middle, which is only 6 Å under its outermost atoms, moved by their initial-state shifts to the mean of that element's atoms there.", "binding_energy_eV": {"Si 2p3/2": {"r²SCAN": 105.31, "HSE06": 105.43, "PBEsol": 105.36}, "Ge 3d5/2": {"r²SCAN": 34.98, "HSE06": 35.11, "PBEsol": 34.96}}, "standard_deviation_of_those_atoms'_levels_in_r²SCAN_eV": {"Si": 0.14, "Ge": 0.1}, "electronic_permittivity_in_the_slab's_middle_in_r²SCAN": 12.3, "change_of_the_vacuum_level_from_the_clean_face's_in_r²SCAN_eV": -0.02}, "lines": [{"line": "O 1s", "atom": "O1", "which_is": "O, bonded to 2 Si of the surface", "atoms_like_it_with_itself": 2, "bond_lengths_ang": {"surface Si": [1.61, 1.65]}, "height_over_the_clean_face's_outermost_heavy_atom_ang": -1.8, "binding_energy_eV": {"r²SCAN": 537.16, "HSE06": 537.1, "PBEsol": 537.12}, "shifts": [{"from": "free H2O's O bonded to 2 H", "eV": {"r²SCAN": -2.74, "HSE06": -2.8, "PBEsol": -2.78}, "initial-state_part_in_r²SCAN_eV": 1.42, "final-state_part_in_r²SCAN_eV": -4.16}], "in_r²SCAN": {"bader_charge_without_and_with_the_hole_e": [-1.63, -0.96], "species'_gain_of_bader_electrons_with_the_hole": 0.33, "range_of_the_like_atoms'_initial-state_shifts_from_this_one_eV": [0.0, 0.06], "correction_for_the_hole's_images_already_included_eV": 2.43}}, {"line": "Si 2p3/2", "atom": "Si2", "which_is": "surface Si bonded to Cl and Ge, and to 2 O of the species", "atoms_like_it_with_itself": 1, "bond_lengths_ang": {"Cl": [2.01], "Ge": [2.44], "species O": [1.61, 1.62]}, "height_over_the_clean_face's_outermost_heavy_atom_ang": -1.4, "binding_energy_eV": {"r²SCAN": 107.6, "HSE06": 107.67, "PBEsol": 107.4}, "shifts": [{"from": "the substrate's own line", "eV": {"r²SCAN": 2.29, "HSE06": 2.23, "PBEsol": 2.04}, "initial-state_part_in_r²SCAN_eV": 1.17, "final-state_part_in_r²SCAN_eV": 1.12}], "in_r²SCAN": {"bader_charge_without_and_with_the_hole_e": [2.48, 2.19], "correction_for_the_hole's_images_already_included_eV": 2.5}}, {"line": "Si 2p3/2", "atom": "Si3", "which_is": "surface Si bonded to 3 Ge, and to O of the species", "atoms_like_it_with_itself": 1, "bond_lengths_ang": {"Ge": [2.35, 2.39, 2.41], "species O": [1.65]}, "height_over_the_clean_face's_outermost_heavy_atom_ang": -3.2, "binding_energy_eV": {"r²SCAN": 106.01, "HSE06": 106.11, "PBEsol": 105.98}, "shifts": [{"from": "the substrate's own line", "eV": {"r²SCAN": 0.7, "HSE06": 0.68, "PBEsol": 0.62}, "initial-state_part_in_r²SCAN_eV": 0.42, "final-state_part_in_r²SCAN_eV": 0.28}], "in_r²SCAN": {"bader_charge_without_and_with_the_hole_e": [1.17, 0.42], "correction_for_the_hole's_images_already_included_eV": 2.34}}, {"line": "Si 2p3/2", "atom": "Si4", "which_is": "surface Si bonded to 2 Si and Ge, and to O of the species", "atoms_like_it_with_itself": 1, "bond_lengths_ang": {"Si": [2.36, 2.37], "Ge": [2.36], "species O": [1.64]}, "height_over_the_clean_face's_outermost_heavy_atom_ang": -3.4, "binding_energy_eV": {"r²SCAN": 106.01, "HSE06": 106.12, "PBEsol": 105.98}, "shifts": [{"from": "the substrate's own line", "eV": {"r²SCAN": 0.7, "HSE06": 0.69, "PBEsol": 0.61}, "initial-state_part_in_r²SCAN_eV": 0.32, "final-state_part_in_r²SCAN_eV": 0.38}], "in_r²SCAN": {"bader_charge_without_and_with_the_hole_e": [0.94, -0.04], "correction_for_the_hole's_images_already_included_eV": 2.34}}], "agreement_of_the_functionals": {"shifts_whose_sign_they_agree_on": 4, "shifts_whose_sign_they_disagree_on": 0, "their_mean_span": "0.12 eV, or 7% of the shifts' mean size"}, "clean_face's_top_atoms'_binding_energies_in_r²SCAN_eV": ["Si bonded to Cl and 3 Ge, 2.0 Å deep: 106.12", "Si bonded to Cl, Si and 2 Ge, 2.1 Å deep: 106.08", "Si bonded to Cl, 2 Si and Ge, 2.1 Å deep: 106.07"], "structure": {"about": "In Å, with z along the outward normal. The atoms with lines are numbered, and the rest of the species and the slab's nearest atoms follow.", "cell_ang": [[11.067, 0.0, 0.0], [0.0, 11.067, 0.0], [0.0, 0.0, 22.0]], "atoms": ["O1 0.00 0.00 0.00", "Si2 1.46 0.53 0.46", "Si3 -0.71 -0.47 -1.41", "Si4 2.36 2.64 -1.58", "O 1.54 1.92 -0.37", "Cl 1.49 0.81 2.45", "Ge -1.65 -2.33 -0.31", "Si 3.54 1.15 -2.98", "Ge 4.18 3.45 -0.30", "Si 0.85 3.96 -2.85", "Ge 0.77 -1.54 -2.94", "Ge -1.92 1.13 -2.73", "Ge 3.15 -1.11 -0.17", "Cl -2.19 -1.69 1.68", "Cl 3.47 3.91 1.68"]}, "run_times": ["the ground state of a slab in VASP, in PBEsol and then r²SCAN, with its answer to a field (82 atoms): 1,110 s on 16 vCPUs (AMD EPYC).", "the ground state of a slab in VASP, in PBEsol and then r²SCAN and then HSE06 (82 atoms): 1,681 s on 16 vCPUs (Intel Xeon).", "a core hole of a slab in VASP, in PBEsol and then r²SCAN, 4 runs (82 atoms): 389 to 544 s each on 16 vCPUs (AMD EPYC).", "a core hole of a slab in VASP, in PBEsol and then r²SCAN and then HSE06, 4 runs (82 atoms): 753 to 1,277 s each on 16 vCPUs (AMD EPYC, Intel Xeon)."]}